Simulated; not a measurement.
{"series": "One layer on SnSSe (S–Sn–Se from the bottom), antiparallel, on a common lattice", "what_changes": "the upper layer", "about": "These values are gathered from the members' own records, and the series may have further members that aren't given here. A pair of members is compared in the methods that have both. The methods disagree on it if two put it in opposite orders, each by more than any stated margin, and it's otherwise too close to tell if one is within that margin. Signs are counted likewise. A percentage is null where the mean size is within the margin. Agreement between methods doesn't show that they're right.", "quantities": [{"quantity": "the size of the change in the potential's step between the two hollow stackings, in mV", "methods_and_checks": ["Plane-wave PAW DFT in VASP, for free-standing layers with static nuclei, each in its method's own structure. Any values in HSE06 or the RPA are instead single points on the r²SCAN+rVV10 structures. Each layer's type of structure is assumed, and it may never have been made in that form. r²SCAN+rVV10's steps are 10% off measured ones in bilayers and 20% in thicker stacks, for BN and dichalcogenides. It puts MoS₂'s above those of WS₂, MoSe₂ and WSe₂, where the one study of all four puts it lowest. Barriers, binding energies and gaps weren't checked against measurements, and the one wall's width that was is 51% too large. "], "members": [{"member": "SnSSe (Se–Sn–S from the bottom)", "r²SCAN+rVV10": 6.0, "LDA": 34.2, "HSE06-D3(BJ)": 7.3}, {"member": "SnSSe (S–Sn–Se from the bottom)", "r²SCAN+rVV10": 31.5, "LDA": 88.6, "HSE06-D3(BJ)": 25.6}], "agreement": {"margin": 1.0, "all methods": {"on_each_member's_sign": {"agree": 2, "disagree": 0}, "on_each_pair's_order": {"agree": 1, "disagree": 0}}, "LDA against r²SCAN+rVV10": {"on_each_member's_sign": {"agree": 2, "disagree": 0}, "on_each_pair's_order": {"agree": 1, "disagree": 0}, "mean_difference": 42.6, "mean_absolute_difference_as_percent_of_the_mean_size": 227.5, "mean_absolute_difference_in_changes_between_members_as_percent_of_their_mean_size": 113.3}, "HSE06-D3(BJ) against r²SCAN+rVV10": {"on_each_member's_sign": {"agree": 2, "disagree": 0}, "on_each_pair's_order": {"agree": 1, "disagree": 0}, "mean_difference": -2.3, "mean_absolute_difference_as_percent_of_the_mean_size": 19.2, "mean_absolute_difference_in_changes_between_members_as_percent_of_their_mean_size": 28.2}}}, {"quantity": "the barrier to sliding out of the lower hollow, in meV per cell"}, {"quantity": "the binding energy, in meV/Å²"}, {"quantity": "the spacing in the lower hollow, in Å", "methods_and_checks": ["Plane-wave PAW DFT in VASP, for free-standing layers with static nuclei, each in its method's own structure. Any values in HSE06 or the RPA are instead single points on the r²SCAN+rVV10 structures. Each layer's type of structure is assumed, and it may never have been made in that form. r²SCAN+rVV10's steps are 10% off measured ones in bilayers and 20% in thicker stacks, for BN and dichalcogenides. It puts MoS₂'s above those of WS₂, MoSe₂ and WSe₂, where the one study of all four puts it lowest. Barriers, binding energies and gaps weren't checked against measurements, and the one wall's width that was is 51% too large. "], "members": [{"member": "SnSSe (Se–Sn–S from the bottom)", "r²SCAN+rVV10": 3.178, "LDA": 2.822}, {"member": "SnSSe (S–Sn–Se from the bottom)", "r²SCAN+rVV10": 3.07, "LDA": 2.696}], "agreement": {"margin": 0.005, "all methods": {"on_each_member's_sign": {"agree": 2, "disagree": 0}, "on_each_pair's_order": {"agree": 1, "disagree": 0}}, "LDA against r²SCAN+rVV10": {"on_each_member's_sign": {"agree": 2, "disagree": 0}, "on_each_pair's_order": {"agree": 1, "disagree": 0}, "mean_difference": -0.365, "mean_absolute_difference_as_percent_of_the_mean_size": 11.7, "mean_absolute_difference_in_changes_between_members_as_percent_of_their_mean_size": 16.7}}}, {"quantity": "the gap in the hollow that is lower in r²SCAN+rVV10, in eV", "methods_and_checks": ["Plane-wave PAW DFT in VASP, for free-standing layers with static nuclei, each in its method's own structure. Any values in HSE06 or the RPA are instead single points on the r²SCAN+rVV10 structures. Each layer's type of structure is assumed, and it may never have been made in that form. r²SCAN+rVV10's steps are 10% off measured ones in bilayers and 20% in thicker stacks, for BN and dichalcogenides. It puts MoS₂'s above those of WS₂, MoSe₂ and WSe₂, where the one study of all four puts it lowest. Barriers, binding energies and gaps weren't checked against measurements, and the one wall's width that was is 51% too large. "], "members": [{"member": "SnSSe (Se–Sn–S from the bottom)", "r²SCAN+rVV10": 1.154, "LDA": 0.652, "HSE06": 1.562}, {"member": "SnSSe (S–Sn–Se from the bottom)", "r²SCAN+rVV10": 1.082, "LDA": 0.72, "HSE06": 1.461}], "agreement": {"margin": 0.02, "all methods": {"on_each_member's_sign": {"agree": 2, "disagree": 0}, "on_each_pair's_order": {"agree": 0, "disagree": 1}}, "LDA against r²SCAN+rVV10": {"on_each_member's_sign": {"agree": 2, "disagree": 0}, "on_each_pair's_order": {"agree": 0, "disagree": 1}, "mean_difference": -0.432, "mean_absolute_difference_as_percent_of_the_mean_size": 38.6, "mean_absolute_difference_in_changes_between_members_as_percent_of_their_mean_size": 194.4}, "HSE06 against r²SCAN+rVV10": {"on_each_member's_sign": {"agree": 2, "disagree": 0}, "on_each_pair's_order": {"agree": 1, "disagree": 0}, "mean_difference": 0.394, "mean_absolute_difference_as_percent_of_the_mean_size": 35.2, "mean_absolute_difference_in_changes_between_members_as_percent_of_their_mean_size": 40.3}}}]}